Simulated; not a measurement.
{"formula": "Ba2IrPdIn4", "space_group": "Amm2", "property": "Mössbauer parameters", "of": {"nucleus": "193Ir"}, "method": {"name": "r²SCAN", "program": "dft", "known_error": "These runs use's own PAW data, which differ from the ground state's."}, "notes": ["Spin–orbit coupling is left out, which can move the gradients at and beside Ir and In. In our tests it moved some heavy elements' by next to nothing, and Bi's in Bi₂Se₃ by over half."], "structure": {"cell": {"a": 8.05, "b": 4.556, "c": 11.653}, "sites": [["Ba", "2a", 0, 0, 0], ["Ba", "2b", 0.5, 0, 0.0989], ["Ir", "2a", 0, 0, 0.2674], ["Pd", "2b", 0.5, 0, 0.8283], ["In", "4c", 0.1899, 0, 0.718], ["In", "4c", 0.3033, 0, 0.3824]], "relaxed_in": "r²SCAN", "starting_structure": "a calculated one from the Open Quantum Materials Database"}, "values": {"sites": {"Ir": {"isomer_shift_mm_per_s": 0.06, "quadrupole_splitting_mm_per_s": 3.49, "Vzz_1e21_V_per_m2": 22.5, "asymmetry": 0.18, "Vzz_axis": "along c (towards a neighbouring Ba)"}}}, "ground_state": {"method": "r²SCAN", "program": "dft", "energy_above_hull_meV_per_atom": 0, "magnetic_order": "none"}, "notes_on_the_results": {"notes": ["The parameters are for atoms at rest. Velocities are for the γ ray of 73 keV. The splitting has the sign of eQVzz, for the ground level's tabulated quadrupole moment Q of +751 mb (Stone, IAEA, INDC(NDS)-0833, 2021).", "By Löwdin's projections in the DFT code, Ir's d orbitals hold 8.26 electrons, and dxy + dx²−y² − (dxz + dyz)/2 − dz² is −0.12, with z along the axis of Vzz. These counts move charge from anions to cations, so they compare only between sites with like neighbours, and to about 0.03 electron. A positive imbalance makes Vzz more positive, but uneven p orbitals, which aren't counted, often outweigh it.", "The isomer shift is against Ir metal, from the density at the nucleus by a straight line that is fitted to the measured shifts of 7 sites. So few sites make the known error itself unsure, and five of them are complex ions, which we calculated in salts of our own choice."]}, "run_times": {"this_property": ["r²SCAN single point with electric field gradients (8 atoms, 1,944 k-points): 3.7 min on 4 vCPUs (Intel Xeon).", "r²SCAN single point with electric field gradients on a coarser k-mesh as a check (8 atoms, 864 k-points): 1.8 min on 4 vCPUs (Intel Xeon).", "r²SCAN single point (8 atoms, 480 k-points): 60 s on 4 vCPUs (AMD EPYC).", "Together these used 26 vCPU-minutes."]}}